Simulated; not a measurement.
{"formula": "C19H16N4O", "space_group": "Cc", "property": "orbital make-up of the electronic states", "method": {"name": "r²SCAN+rVV10, with Löwdin's projections of the states", "program": "our DFT code", "known_error": "In our tests on 61 crystals, our DFT code and VASP agreed within 0.05 eV on a centre and 1 point on a share nine times in ten, but another choice of orbitals often changes a share by 10 to 60% of itself, and typically moves a centre by 0.1 eV, or by 0.3 for an early metal's d and 0.7 for a metal's p."}, "notes": ["Our DFT code projects the states on free atoms' orbitals, made orthogonal by Löwdin's method, and our own script averages over energy, so counts and shares are approximate.", "A shell's centre is the mean energy of the middle 80% of its filled states, over all its element's atoms, and its marks are the means around their 10% and 90% points. Its count includes its share of the bonds, so a formally empty shell has one too.", "Energies are from the valence-band top, and states are counted down to −12 eV. A shell may have gaps between its marks, so its centre is a mean and needn't be a level. Weight in a distant band can pull a mark far out, and the centre too.", "The shares of the highest filled and the lowest empty state are means over any states that are degenerate with them. Those within 0.3 eV can differ, since a flatter band nearby can outweigh that state.", "The rest of the states lies in shells that aren't named, such as most elements' outer s, or in no orbital, as between the atoms.", "The remaining notes are on the crystal's structure and ground state.", "In a crystal of molecules, the gap in r²SCAN+rVV10 was typically 35 to 45% narrower than by G₀W₀ in our tests."], "caution": "Some of these results are doubtful; see the notes after them.", "values": {"filled_shells": {"C 2p": {"electrons_per_atom": 2.7, "centre_eV": -5.11, "lower_mark_eV": -9.5, "upper_mark_eV": -1.0}, "H 1s": {"electrons_per_atom": 0.6, "centre_eV": -6.53, "lower_mark_eV": -10.3, "upper_mark_eV": -3.4}, "O 2p": {"electrons_per_atom": 4.7, "centre_eV": -4.13, "lower_mark_eV": -8.0, "upper_mark_eV": -1.6}, "N 2p": {"electrons_per_atom": 3.4, "centre_eV": -5.76, "lower_mark_eV": -10.4, "upper_mark_eV": -1.0}}, "shares_within_0.3_eV_of_the_valence_band_top_percent": {"C 2p": 68, "N 2p": 26, "O 2p": 3, "H 1s": 2, "the rest": 1}, "shares_within_0.3_eV_of_the_conduction_band_bottom_percent": {"C 2p": 68, "N 2p": 22, "O 2p": 5, "H 1s": 1, "the rest": 5}, "shares_of_the_highest_filled_state_percent": {"C 2p": 67, "N 2p": 25, "O 2p": 5, "H 1s": 2, "the rest": 1}, "shares_of_the_lowest_empty_state_percent": {"C 2p": 70, "N 2p": 20, "O 2p": 4, "H 1s": 1, "the rest": 5}}, "structure": {"cell": {"a": 13.809, "b": 14.452, "c": 7.975, "beta": 101.12}, "sites": [["C", "4a", 0, 0.0185, 0], ["C", "4a", 0.0061, 0.3452, 0.0685], ["C", "4a", 0.0144, 0.4095, 0.9413], ["C", "4a", 0.0147, 0.2523, 0.2993], ["C", "4a", 0.0607, 0.1061, 0.6534], ["C", "4a", 0.0598, 0.328, 0.2392], ["C", "4a", 0.0811, 0.1886, 0.7456], ["C", "4a", 0.1397, 0.0454, 0.6394], ["C", "4a", 0.1375, 0.3779, 0.344], ["C", "4a", 0.1783, 0.2088, 0.8192], ["C", "4a", 0.2373, 0.0661, 0.7111], ["C", "4a", 0.2555, 0.1484, 0.8013], ["C", "4a", 0.3029, 0.4386, 0.885], ["C", "4a", 0.3592, 0.223, 0.3867], ["C", "4a", 0.3688, 0.1579, 0.2629], ["C", "4a", 0.3696, 0.3978, 0.0399], ["C", "4a", 0.4292, 0.2213, 0.5375], ["C", "4a", 0.4461, 0.0932, 0.2889], ["C", "4a", 0.4722, 0.4361, 0.0621], ["H", "4a", 0.0226, 0.2364, 0.7592], ["H", "4a", 0.0341, 0.218, 0.4214], ["H", "4a", 0.0732, 0.46, 0.9618], ["H", "4a", 0.1379, 0.0825, 0.0064], ["H", "4a", 0.1565, 0.3561, 0.4782], ["H", "4a", 0.1944, 0.2727, 0.8905], ["H", "4a", 0.2542, 0.468, 0.5429], ["H", "4a", 0.2969, 0.0198, 0.6979], ["H", "4a", 0.2993, 0.2728, 0.3665], ["H", "4a", 0.3155, 0.1573, 0.1438], ["H", "4a", 0.3311, 0.1662, 0.8574], ["H", "4a", 0.3375, 0.4093, 0.1535], ["H", "4a", 0.3711, 0.3227, 0.0211], ["H", "4a", 0.3896, 0.3286, 0.6985], ["H", "4a", 0.4527, 0.0443, 0.1884], ["H", "4a", 0.4559, 0.4293, 0.4243], ["O", "4a", 0.3019, 0.4089, 0.738], ["N", "4a", 0.1, 0.03, 0.0474], ["N", "4a", 0.182, 0.4476, 0.2899], ["N", "4a", 0.2478, 0.4903, 0.418], ["N", "4a", 0.438, 0.2773, 0.6795]], "relaxed_in": "r²SCAN+rVV10", "starting_structure": "a measured one from the Crystallography Open Database"}, "ground_state": {"method": "r²SCAN+rVV10", "program": "our DFT code", "energy_above_hull_meV_per_atom": 196, "magnetic_order": "none"}, "notes_on_the_results": {"notes": ["What a shell has below the lowest energy that is counted, as in the 2s bands of N, O and F, is left out, so its count can be short. That limit may run through a band here, so the marks and centres of H 1s and N 2p may depend on it."]}, "run_times": {"this_property": ["Our DFT code, r²SCAN+rVV10 single point with density of states (80 atoms, 36 k-points, 252-point k-mesh for the density of states): 8.6 min on 16 vCPUs (Intel Xeon)."]}}